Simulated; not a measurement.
{"formula": "Cu2WSe4", "space_group": "I-42m", "property": "piezoelectric response", "method": {"name": "r²SCAN+rVV10, from the Berry phases and stresses of strained cells, the Born charges and the vibrations at Γ, at 0 K, with the response to a field in r²SCAN", "program": "dft", "known_error": "In our tests of r²SCAN on three crystals like wurtzite, d₃₃ was 2 to 20% from the measured one, and a soft crystal's coefficients, or those whose electrons' and atoms' parts largely cancel, can be much further off."}, "notes": ["The coefficients are the independent ones of one domain, in Voigt's notation, with x along a and y in the plane of a and b. e is for a held strain, and d for a free crystal. Both change sign in the inverted crystal.", "The values leave out spin–orbit coupling.", "The remaining notes are on the crystal's structure and ground state.", "r²SCAN+rVV10 puts Cu's and Ag's filled d levels too high, so such a compound's gap is typically 0.6 to 1.1 eV too narrow, and can close."], "caution": "Some of these results are doubtful; see the notes after them.", "values": {"largest_longitudinal_e_C_per_m2": 0.03, "largest_longitudinal_d_pC_per_N": 1.4, "largest_shear_d_pC_per_N": 4.7, "size_of_hydrostatic_d_pC_per_N": 0.0, "largest_longitudinal_g_mV_m_per_N": 21.2, "largest_thickness_coupling_k2_percent": 0.0, "largest_shear_thickness_coupling_k2_percent": 0.4, "largest_clamped_film_e31f_C_per_m2": 0.06, "largest_harvesting_figure_GPa": 0.06, "e_C_per_m2": {"e14": -0.06, "e36": 0.05}, "d_pC_per_N": {"d14": -4.7, "d36": 2.0}, "elastic_constants_GPa": {"C11": 97.0, "C12": 14.8, "C13": 12.4, "C33": 29.8, "C44": 12.5, "C66": 22.9}}, "structure": {"cell": {"a": 5.517, "c": 10.797}, "sites": [["Cu", "4c", 0, 0.5, 0], ["W", "2a", 0, 0, 0], ["Se", "8i", 0.2433, 0.2433, 0.1305]], "relaxed_in": "r²SCAN+rVV10", "starting_structure": "a calculated one from the Materials Project"}, "ground_state": {"method": "r²SCAN+rVV10", "program": "dft", "energy_above_hull_meV_per_atom": 6, "magnetic_order": "none"}, "notes_on_the_results": {"notes": ["The longitudinal e is largest in size along (x, y, z) = (0.58, 0.58, 0.58), at −0.03 C/m². Of that, −0.29 comes from the electrons with the atoms held, and +0.26 from the atoms' shifts, to which the vibration at 301 cm⁻¹ (56% Se and 36% W, by kinetic energy) gives +0.22.", "A plate's most nearly longitudinal thickness vibration has a coupling k² of under 0.1%, however the plate is cut. A shear thickness vibration's k² is up to 0.4%, with the normal along the lattice's [110]. Its motion is along (x, y, z) = (0.00, 0.00, 1.00), with an e of 0.06 C/m² in size and a stiffness at zero field of 12.5 GPa. The static permittivity along that normal is 8.4.", "In a film that its substrate holds in the plane, the transverse coefficient e₃₁,f, which is the charge on its faces for a stretch in the plane, is up to 0.06 C/m² in size, with the film's normal along (x, y, z) = (0.23, 0.77, 0.59). With that normal, e₃₁,f is +0.06 C/m² for a stretch along (x, y, z) = (0.68, 0.31, −0.67), against −0.04 for one across that. Of the +0.06, +0.34 comes from the electrons with the atoms held, and −0.28 from the atoms' shifts, to which the vibration at 301 cm⁻¹ (56% Se and 36% W, by kinetic energy) gives −0.30. The harvesting figure e₃₁,f²/ε is up to 0.06 GPa, with the normal along (x, y, z) = (0.40, 0.40, 0.82), where the film's relative permittivity is 6.9.", "In size, the largest longitudinal d is 1.4 pC/N, along (x, y, z) = (0.58, 0.58, 0.58). The largest voltage coefficient g of a plate with electrodes on its faces, which is d over the free crystal's permittivity, both along its normal, is 21.2 mV m/N, along (x, y, z) = (0.56, 0.56, 0.62). The largest shear coefficient of any cut is 4.7 pC/N in size, with the field along a, and the shear in the plane normal to the field. The crystal isn't polar, so an equal pressure on all sides gives no polarisation.", "No total e here reaches 0.1 C/m², and two programs' values can differ by 0.02 C/m², so e and the figures that follow from it are rough."]}, "run_times": {"this_property": ["r²SCAN+rVV10 finite-difference Γ-point phonons with their ground state (7 atoms, 5×5×5 k-mesh): 2.0 min on 4 vCPUs (Intel Xeon Platinum 8488C).", "r²SCAN DFPT permittivity and Born charges with their ground state (7 atoms, 5×5×5 k-mesh, further k-points of its own for the field's response): 23 s on 4 vCPUs (AMD EPYC 9R45).", "r²SCAN+rVV10 single point with Berry-phase polarisation, 5 runs (7 atoms, 6×6×6 k-mesh): 48 to 98 s each on 4 vCPUs (Intel Xeon), summing to 6.9 min.", "Together these used 37 vCPU-minutes."]}}